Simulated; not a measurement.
{"formula": "La2WN3", "space_group": "Immm", "property": "optical response and colour of a metal", "method": {"name": "r²SCAN", "program": "dft", "known_error": "In our tests on 21 metals, its reflectance near 633 nm missed the measured one by 4 percentage points in the median, but by 19 to 28 in copper, TiN and AuAl₂, and in an earlier test by 38 in VN."}, "notes": ["The spectrum is that of independent particles, without local fields or spin–orbit coupling. The free electrons' damping isn't calculated, but taken as 0.1 eV. The transitions between bands are smeared by 0.1 eV, and their lifetimes, which would smooth peaks and dips, are left out.", "A reflectance is a flat surface's at normal incidence, and the colour is that of its mirror reflection in daylight. They and ε are means over polarisations. The film is free-standing and has that mean ε, and the sunlight is AM1.5G. The sphere is far smaller than the wavelength, and a value for a range is a mean over photon energy.", "r²SCAN misplaces the f levels of La, so the transitions from or to them are unreliable.", "The lowest plasmon is taken as the first energy at which ε₁ rises through zero with an ε₂ under 2, or under 5 if that zero is sharp. The strongest peak of energy loss can lie far higher."], "structure": {"cell": {"a": 3.642, "b": 4.011, "c": 13.048}, "sites": [["La", "4i", 0, 0, 0.3531], ["W", "2a", 0, 0, 0], ["N", "2d", 0.5, 0, 0.5], ["N", "4i", 0, 0, 0.1547]], "relaxed_in": "r²SCAN", "starting_structure": "a calculated one from the Alexandria database"}, "values": {"unscreened_plasma_energy_of_free_electrons_eV": 3.61, "least_unscreened_plasma_energy_over_polarisations_eV": 2.19, "polarisation_of_plasmon_and_onset": "along b", "lowest_plasmon_eV": 1.33, "interband_onset_eV": null, "width_of_clear_window_above_plasmon_eV": 0.0, "reflectance_percent": {"450 nm": 32, "550 nm": 40, "633 nm": 43, "650 nm": 42}, "permittivity_at_633_nm": {"ε1": 2.3, "ε2": 12}, "interband_ε2": {"0.5 eV": 7.5, "0.75 eV": 2.5, "1 eV": 2.8, "1.25 eV": 3.0, "1.5 eV": 7.0, "2 eV": 10, "3 eV": 6.7, "5 eV": 6.9}, "colour_CIELAB": {"L*": 70, "a*": -1, "b*": 10, "C*": 10}, "sunlight_absorbed_by_an_opaque_piece_percent": 59, "daylight_through_a_10_nm_film_percent": 45, "width_of_hyperbolic_range_eV": 0.52, "absorption_of_a_small_sphere_in_water_um2_per_um3": {"400 to 700 nm": 18, "700 to 1350 nm": 8.0}, "mean_interband_ε2_from_800_to_2500_nm": 3.9}, "ground_state": {"method": "r²SCAN", "program": "dft", "energy_above_hull_meV_per_atom": 55, "magnetic_order": "none"}, "notes_on_the_results": {"notes": ["The free electrons' plasma energy is 3.61 eV (3.8 along a, 4.5 along b and 2.2 along c). The plasmon is given for light polarised along b, where the crystal conducts best. With the transitions between bands, the lowest plasmon lies at 1.33 eV, where that polarisation's ε₁ rises through zero and ε₂, with the free electrons' part, is 3.4. With such a loss a zero counts only if its width is under a fifth of its energy, and this one's width is 0.26 eV, which depends on the assumed damping. By axis, the lowest plasmons are: none under 8 eV (a zero at 0.94 eV is too damped) along a, 1.33 eV along b and none under 8 eV (a zero at 0.63 eV is too damped) along c.", "Up to 8 eV, the mean ε₂ of the transitions between bands has a local peak of 16 at 1.8 eV. For light polarised along b, the ε₂ of the transitions between bands is already over 1 at 0.3 eV, the lowest energy that is looked at, so no onset is given. It is over 1 at the plasmon, so no clear window, in which it would stay under 1, opens there.", "At 633 nm, by axis, ε is −9.8 + 21i along a, 5.3 + 5.9i along b and 11 + 8.7i along c. Depending on the polarisation, it reflects 65% along a, 27% along b and 36% along c, a contrast of 38 points.", "Between 0.5 and 5 eV, a small sphere of it in water absorbs with its most prominent peak at 1.21 eV, where its cross-section for each volume is 18 μm² per μm³ and ε is −3.7 + 2.8i for the polarisation that absorbs most. By 5 eV that cross-section has risen further, to 34. The sphere's plasmon needs ε₁ near −3.5 and a small ε₂.", "From 0.71 eV to 1.23 eV the crystal is hyperbolic: ε₁ is negative for one polarisation and positive for another, and in both larger in size than ε₂. The loss matters least at 0.90 eV, where ε is −2.1 + 4.6i along a, −19 + 4.8i along b and 8.1 + 2.1i along c. Its lower end is set by the positive ε₁, and just beyond it ε is 2.7 + 3.0i along c. Its upper end is set by the negative ε₁, and just beyond it ε is −2.6 + 2.9i along b."]}, "run_times": {"this_property": ["r²SCAN single point with independent-particle optics (6 atoms, 720 k-points, 59 empty bands): 35 min on 4 vCPUs (AMD EPYC)."]}}